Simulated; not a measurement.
{"formula": "Sr3BiI3", "space_group": "Pm-3m", "property": "relaxed structure and formation energy", "method": {"name": "r²SCAN+rVV10", "program": "dft"}, "notes": ["A learned potential took the relaxation's first steps, and DFT finished it. No distortion of lower symmetry was looked for, except any that an order of spins or orbitals brings, so the crystal may be unstable against one.", "The values with spin–orbit coupling rest on a further run, with no atom moved. All the others leave it out. In our tests on four compounds of Pb, formation energies lay 0.12 eV per atom below measured enthalpies on average without the coupling, and 0.03 below with it.", "The hull is built from a list of measured and predicted phases of these elements, in the same method. Most of those were relaxed by a learned potential and then loosely by DFT, which in a few left the potential's cell as it was.", "Without spin–orbit coupling, which lowers free atoms of Tl, Pb, Bi and Po, the cohesive energy is too high.", "Our list of phases has no other structure of this formula, so none was compared.", "Without spin–orbit coupling, the gap in r²SCAN+rVV10 of a compound of Pb, Bi or Po can be far wider than the real one, as it is in PbTe and Bi₂Te₃.", "With spin–orbit coupling a gap in r²SCAN+rVV10 is usually too narrow, so it needn't be nearer the real one than the gap without."], "structure": {"cell": {"a": 6.676}, "sites": [["Sr", "3c", 0, 0.5, 0.5], ["Bi", "1b", 0.5, 0.5, 0.5], ["I", "3d", 0.5, 0, 0]], "relaxed_in": "r²SCAN+rVV10", "before_relaxation": {"source": "a calculated one from the Alexandria database", "space_group": "Pm-3m", "cell": {"a": 6.758}, "sites": [["Sr", "3c", 0, 0.5, 0.5], ["Bi", "1b", 0.5, 0.5, 0.5], ["I", "3d", 0.5, 0, 0]]}}, "values": {"formation_energy_eV_per_atom": -1.695, "energy_above_hull_meV_per_atom": 0, "cohesive_energy_eV_per_atom": 3.52, "band_gap_eV": 1.51, "gap_is_direct": true, "least_direct_gap_eV": 1.51, "density_g_per_cm3": 4.76, "volume_Å3_per_atom": 42.51, "magnetic_order": "none", "formation_energy_with_spin_orbit_eV_per_atom": -1.675, "band_gap_with_spin_orbit_eV": 1.04, "least_direct_gap_with_spin_orbit_eV": 1.04, "dimensions_of_bonding": 3, "is_polar": false, "nearest_neighbours_Å": {"Sr–Bi": 3.34, "Sr–I": 3.34}, "neighbours": {"Sr": "2 Bi at 3.34 Å and 4 I at 3.34 Å", "Bi": "6 Sr at 3.34 Å [octahedron]", "I": "4 Sr at 3.34 Å"}, "lowest_mixture_of_other_formulas": [{"formula": "Sr4BiI5", "space_group": "C2/m", "share_of_atoms": 0.714, "formation_energy_eV_per_atom": -1.763, "structure_is_from": "OQMD"}, {"formula": "Sr2BiI", "space_group": "C2/c", "share_of_atoms": 0.286, "formation_energy_eV_per_atom": -1.484, "structure_is_from": "Alexandria"}], "energy_above_that_mixture_meV_per_atom": -12}, "notes_on_the_results": {"notes": ["Through its 4 I, Sr shares corners with 12 Sr (Sr–I–Sr 90 to 180°). That count leaves out Bi.", "The formation energy is relative to fcc Sr (ferromagnetic in r²SCAN+rVV10, unlike the real metal; the moments lower that metal by about 8 meV per Sr atom), rhombohedral Bi and solid I₂.", "The relaxed crystal is itself among the listed phases, one from Alexandria.", "No moments survive from a start with parallel spins.", "The band gap is direct, at Γ."], "on_the_method": {"known_error": "On compounds with a large volume per atom in our tests, it missed measured formation enthalpies by 0.06 eV per atom and volumes by 1.7% on average. Its competing phases and elements may have used any of our builds. Put on one zero, their energies agreed within 0.13 meV per atom in nine of ten, but about one magnetic run in fifty ended in another state."}}, "run_times": {"relaxation_and_ground_state": ["The learned potential PET-MAD, first guess at the structure, which DFT may not use (7 atoms): 11 s on 4 vCPUs (Intel Xeon).", "r²SCAN+rVV10 single point, 2 runs (7 atoms): 4 s (3×3×3 k-mesh) and 5 s (32 k-points, spin-polarised) on 4 vCPUs (AMD EPYC).", "r²SCAN+rVV10 relaxation, 2 runs (7 atoms): 5 s (32 k-points, 4 steps) and 7 s (128 k-points, 2 steps) on 4 vCPUs (AMD EPYC).", "r²SCAN+rVV10 single point with band energies, 2 runs (7 atoms, 32 k-points): 3 s (bands at 2 k-points) and 5 s (bands at 19 k-points) on 4 vCPUs (AMD EPYC).", "r²SCAN+rVV10+SOC single point with band energies (7 atoms, 3×3×3 k-mesh, bands at 6 k-points): 7 s on 4 vCPUs (AMD EPYC).", "r²SCAN+rVV10+SOC single point with band energies (7 atoms, 3×3×3 k-mesh, with a search for the band edges over many further k-points): 7 s on 16 vCPUs (AMD EPYC).", "Together these used 5.0 vCPU-minutes."]}}